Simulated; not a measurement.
{"formula": "BaAgAuGeS4", "space_group": "C2", "property": "effective masses", "method": {"name": "r²SCAN+rVV10 without spin–orbit coupling or phonons, as the bare bands' conductivity masses, averaged over each edge's carriers at 300 K", "program": "The DFT code and BoltzTraP2 26.3.1", "known_error": "In our tests against HSE06 with spin–orbit coupling, r²SCAN's mean masses were 8% off for the electrons of 12 semiconductors and 13% off for the holes of nine, which were mostly too light."}, "notes": ["A carrier's mass is the harmonic mean over directions.", "The distance to the next band is the least at one k-point, among the states within 0.1 eV of the edge.", "Spin–orbit coupling on its heavy atoms can change the masses markedly.", "Coordinates of k are in the reciprocal axes of the conventional cell.", "The remaining notes are on the crystal's structure and ground state.", "r²SCAN+rVV10 puts Cu's and Ag's filled d levels too high, so such a compound's gap is typically 0.6 to 1.1 eV too narrow, and can close."], "structure": {"cell": {"a": 9.522, "b": 8.074, "c": 6.59, "beta": 130.75}, "sites": [["Ag", "2a", 0, 0, 0], ["Ba", "2b", 0, 0.3073, 0.5], ["Au", "2a", 0, 0.6407, 0], ["Ge", "2b", 0, 0.8124, 0.5], ["S", "4c", 0.1765, 0.6514, 0.8682], ["S", "4c", 0.1816, 0.9718, 0.486]], "relaxed_in": "r²SCAN+rVV10", "starting_structure": "a calculated one from the Open Quantum Materials Database"}, "values": {"electron_mass_mₑ": 0.44, "electron_masses_by_direction_mₑ": {"at 5° from [10−1]": 0.38, "along b": 0.43, "at 21° from [101]": 0.51}, "electron_density_of_states_mass_mₑ": 0.66, "effective_density_of_conduction_states_at_300_K_per_cm3": 1.3e+19, "conduction_bottom_at": "zone-boundary point k = (0, 1, 0)", "distance_to_the_next_conduction_band_eV": 1.41, "hole_mass_mₑ": 0.45, "hole_masses_by_direction_mₑ": {"at 20° from the normal to the bc plane": 0.3, "along b": 0.53, "at 20° from c": 0.65}, "hole_density_of_states_mass_mₑ": 0.46, "effective_density_of_valence_states_at_300_K_per_cm3": 7.8e+18, "valence_top_at": "zone-boundary point k = (0, 1, 0)", "distance_to_the_next_valence_band_eV": 1.56}, "ground_state": {"method": "r²SCAN+rVV10", "program": "dft", "energy_above_hull_meV_per_atom": 10, "magnetic_order": "none"}, "run_times": {"this_property": ["r²SCAN+rVV10 single point with band energies, 5 runs (8 atoms, 5×5×5 k-mesh): from 11 s (bands at 88 k-points) to 16 s (bands at 320 k-points) on 16 vCPUs (AMD EPYC), summing to 70 s.", "BoltzTraP2, band interpolation and Boltzmann transport (8 atoms, 2 bands, 497 irreducible k-points): 5 s on 4 vCPUs (AMD EPYC).", "Together these used 19 vCPU-minutes."]}}